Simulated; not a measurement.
{"formula": "ScAl3", "space_group": "R-3m", "property": "vacancy", "of": {"defect": "Sc vacancy", "site": ["Sc", "3a", 0, 0, 0], "charge": 0}, "method": {"name": "r²SCAN supercell, relaxed in a fixed cell", "program": "dft", "known_error": "In 25 pure metals the vacancy's energy was 0.3 eV from the measured one on average and up to 1.1 eV off; no alloy or metallic compound was checked, and of magnetic compounds only two oxides, whose O vacancies were 0.3 and 0.9 eV too high."}, "notes": ["It is in a supercell of 48 atoms that repeats every 9.7 Å.", "In the compound the chemical potential of Sc is at most its element's, and wherever it is lower, the vacancy costs less by as much.", "An element's sites are numbered in the order in which the structure lists them."], "structure": {"cell": {"a": 5.84, "c": 20.875}, "sites": [["Sc", "3a", 0, 0, 0], ["Sc", "6c", 0, 0, 0.222], ["Al", "9e", 0.5, 0, 0], ["Al", "18h", 0.1576, 0.8424, 0.5555]], "relaxed_in": "r²SCAN", "starting_structure": "a calculated one from the Alexandria database"}, "values": {"formation_energy_with_its_atom_put_in_its_element_eV": 2.25, "the_same_with_no_atom_moved_eV": 2.55, "element_as": "hcp Sc (space group P6_3/mmc, ferromagnetic in r²SCAN, unlike the real metal; the moments lower that metal by about 40 meV per Sc atom)", "change_of_net_moment_muB": 0.0}, "ground_state": {"method": "r²SCAN", "program": "dft", "energy_above_hull_meV_per_atom": 26, "magnetic_order": "none"}, "notes_on_the_results": {"notes": ["Of the sites that DFT relaxed, the cheapest is Sc1. The energy with no atom moved is rough, since it adds the gain by relaxing as found on the relaxation's coarser k-points.", "Relaxing moves the nearest atoms: 12 Al by 0.08 Å inwards on average.", "The final run's finer k-points raised the vacancy's energy by 0.22 eV, which is included. A learned potential (PET-OMat) gave DFT its first guesses, and found no other low minimum by pushing the atoms around this vacancy. Also relaxed: Sc2, 0.13 eV higher (its largest move is Al's 0.13 Å).", "The remaining notes are on the crystal's structure and ground state.", "The crystal lies 26 meV per atom above another structure of this formula, one from the Materials Project in space group Pm-3m."]}, "run_times": {"this_property": ["The learned potential PET-OMat, relaxations of a supercell with a vacancy (47 atoms, 2 defect positions): 29 s on 16 vCPUs (AMD EPYC).", "r²SCAN relaxation in a fixed cell, 3 runs (3×3×3 k-mesh): from 10 s (48 atoms, 3 steps) to 13 s (47 atoms, 4 steps) on 16 vCPUs (AMD EPYC), summing to 34 s.", "r²SCAN single point, 9 runs: from 7 s (12 atoms, 700 k-points) to 28 s (47 atoms, 175 k-points) on 16 vCPUs (AMD EPYC), summing to 2.6 min.", "r²SCAN single point (12 atoms, 108 k-points): 7 s on 4 vCPUs (AMD EPYC).", "Together these used 59 vCPU-minutes.", "Its runs, timed or not, include those on the perfect crystal, but not any shared ones behind its element's energy."]}}